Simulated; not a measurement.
{"formula": "Sc3SiS2", "space_group": "Immm", "property": "surface energy and work function", "of": {"face": "(0 1 1)", "termination": "half a plane of Sc, with S at 0.80 Å, Sc at 1.61 Å and Si at 2.40 Å beneath it as cut"}, "method": {"name": "r²SCAN on a slab", "program": "dft", "known_error": "In our r²SCAN tests, work functions were 0.2 eV too low on average and up to 0.7 (37 faces of 16 crystals), and five elements' mean surface energies within 21% of measurement; compounds' are untested."}, "notes": ["The surface stress is rough: in our test on one face of a metal, it went from 0.8 to 1.9 N/m with the mesh and the thickness.", "The cut leaves half of one plane on each side, and a face that ends in a whole plane can have very different values.", "The cut breaks 17.1 Sc–S (2.65 to 2.66 Å) and 4.3 Sc–Si (2.65 Å) bonds per nm², for the two new faces together.", "The slab is bare and stoichiometric. A learned potential (PET-OMat) chose its cut and starting positions, from which r²SCAN relaxed it. A reconstruction may have been missed, and no other thickness was tried."], "structure": {"cell": {"a": 3.742, "b": 5.302, "c": 11.309}, "sites": [["Sc", "2a", 0, 0, 0], ["Sc", "4i", 0, 0, 0.335], ["Si", "2d", 0.5, 0, 0.5], ["S", "4j", 0.5, 0, 0.1672]], "relaxed_in": "r²SCAN", "starting_structure": "a calculated one, made by putting other elements into a structure from the Materials Project or the Crystallography Open Database and relaxing it with the learned potential PET-OMat", "slab": {"atoms": 36, "thickness_A": 14.4, "surface_cell": {"a": 6.52, "b": 7.48, "gamma": 106.7}}}, "values": {"surface_energy_J_per_m2": 1.28, "work_function_eV": 2.19, "tensile_surface_stress_averaged_over_directions_N_per_m": -0.3, "outer_atoms_move_out_from_slab_middle_A": {"Sc": -0.35}}, "ground_state": {"method": "r²SCAN", "program": "dft", "energy_above_hull_meV_per_atom": 10, "magnetic_order": "none"}, "notes_on_the_results": {"notes": ["Another cut of this face gives 1.26 J/m², as the mean of its two sides."]}, "run_times": {"this_property": ["The learned potential PET-OMat, first guess at the structure, which DFT may not use (6 atoms): 11 s on 4 vCPUs (AMD EPYC).", "The learned potential PET-OMat, screening and relaxations of candidate slabs, 3 runs (at most 112 atoms): from 22 s (1 face) to 1.9 min (14 faces) on 16 vCPUs (AMD EPYC), summing to 2.8 min.", "r²SCAN relaxation in a fixed cell, 4 runs (cell with vacuum): from 14 s (18 atoms, 70 k-points, 5 steps) to 37 s (36 atoms, 30 k-points, 4 steps) on 16 vCPUs, summing to 1.7 min.", "r²SCAN single point, 2 runs: 49 s (6 atoms, 3,025 k-points) and 2.9 min (30 atoms, 121 k-points, cell with vacuum) on 4 vCPUs.", "r²SCAN single point, 6 runs: from 14 s (18 atoms, 165 k-points, cell with vacuum) to 39 s (36 atoms, 72 k-points, cell with vacuum) on 16 vCPUs (AMD EPYC), summing to 2.4 min.", "Together these used 2.1 vCPU-hours.", "These runs were for 4 cuts of its faces together."]}}